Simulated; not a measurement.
{"material": "amorphous Ba₄₀Al₃₅Hf₂₅ oxide", "nominal_atomic_percent": {"Al": 14.43, "Ba": 16.49, "Hf": 10.31, "O": 58.76}, "how_its_cells_were_made": "The learned potential PET-MAD-S 1.6 cooled 6 melts of about 97 atoms (starting temperature 4300 to 4500 K) at 95 to 98 K/ps, with its pressure corrected to DFT's, to 45% of their starting temperature, and then to 300 K in a few ps. VASP, in r²SCAN+rVV10 without spin, then relaxed each glass's atoms and volume at 0 K. Springs kept the hot anions from pairing. So fast a quench leaves more disorder than a real glass has, and the composition may really crystallise or unmix.", "cell": "Number 6 of 6. One cell's values scatter about the glass's.", "atoms_in_the_cell": {"Al": 14, "Ba": 16, "Hf": 10, "O": 57}, "structure": {"method": "A learned potential's quench, last relaxed in r²SCAN+rVV10 by our DFT code.", "cubic_cell_side_angstrom": 11.777, "positions_angstrom": {"Al": [[10.58, 0.64, 3.91], [8.38, 5.77, 9.03], [11.61, 3.03, 9.33], [11.32, 5.84, 7.84], [0.59, 5.78, 1.65], [2.59, 8.49, 5.98], [3.5, 3.82, 3.85], [4.05, 1.83, 6.38], [10.12, 4.76, 11.62], [7.16, 8.63, 6.05], [6.39, 11.46, 9.53], [2.18, 7.13, 8.69], [9.29, 2.9, 2.23], [8.35, 8.71, 8.73]], "Ba": [[2.49, 4.75, 10.93], [3.5, 1.12, 10.01], [6.9, 5.03, 3.78], [9.68, 3.47, 5.83], [1.98, 3.94, 6.89], [4.86, 8.26, 3.29], [10.56, 9.59, 5.41], [5.19, 6.05, 6.9], [7.3, 3.06, 11.34], [5.05, 8.58, 9.71], [7.84, 11.36, 1.1], [7.2, 0.83, 4.42], [0.86, 10.24, 9.43], [9.34, 0.21, 8.17], [0.06, 10.4, 1.67], [2.98, 11.58, 3.69]], "Hf": [[4.54, 2.38, 1.52], [2.51, 8.26, 0.35], [0.87, 2.74, 3.11], [11.0, 7.4, 10.5], [0.41, 0.92, 6.29], [11.34, 1.64, 0.08], [1.15, 6.47, 4.62], [5.11, 10.5, 6.54], [4.34, 10.57, 0.74], [6.69, 2.9, 7.8]], "O": [[3.07, 5.7, 8.34], [9.84, 8.72, 9.68], [6.8, 10.29, 5.5], [4.52, 8.4, 0.57], [2.93, 10.15, 10.97], [5.72, 8.62, 7.13], [11.73, 10.99, 7.21], [11.11, 11.67, 11.15], [7.38, 4.32, 9.1], [0.66, 1.2, 1.66], [1.03, 8.44, 5.17], [5.54, 10.52, 2.34], [6.85, 7.39, 4.87], [4.03, 3.32, 5.41], [4.9, 0.54, 5.59], [7.01, 1.32, 9.47], [3.12, 6.93, 5.23], [3.66, 9.74, 5.39], [2.14, 6.49, 1.24], [1.02, 2.27, 10.41], [7.55, 10.21, 9.22], [6.81, 4.19, 6.3], [2.4, 1.21, 6.72], [0.31, 4.61, 8.83], [7.42, 7.23, 9.01], [10.41, 3.27, 10.66], [6.34, 1.73, 1.67], [0.18, 5.78, 6.2], [8.25, 3.06, 3.6], [0.38, 8.57, 11.58], [8.66, 8.83, 6.99], [2.66, 7.38, 10.33], [1.96, 4.67, 3.96], [4.72, 2.47, 7.88], [9.4, 1.7, 0.92], [11.74, 6.59, 3.06], [11.46, 5.89, 0.11], [5.73, 11.06, 11.12], [10.63, 2.29, 3.22], [3.65, 0.66, 0.99], [4.74, 4.17, 2.68], [4.48, 3.13, 11.5], [2.6, 8.52, 7.73], [5.01, 11.17, 8.44], [7.88, 1.73, 6.84], [0.54, 4.01, 1.62], [0.52, 2.68, 5.13], [10.1, 0.79, 5.59], [9.17, 4.37, 1.24], [9.39, 5.94, 10.52], [2.6, 9.68, 1.89], [0.46, 0.07, 4.3], [2.91, 2.34, 3.02], [11.34, 2.09, 7.87], [0.33, 7.19, 8.79], [9.62, 5.66, 7.79], [9.67, 11.18, 3.09]]}}, "density": {"method": "The volume that VASP's r²SCAN+rVV10 gave after the learned potential's quench.", "known_error": "It was 4% from the measured density (root mean square) in 45 oxide glasses and dense films.", "g_per_cm3": 5.36}, "thermal_conductivity": {"method": "Calculated by the harmonic theory of Allen and Feldman, in r²SCAN+rVV10 without spin, by our plane-wave PAW DFT code. That relaxed the cell's atoms again at its volume, to 0.003 eV/Å, and found its force constants by perturbation theory, at 500 eV and Γ. They were interpolated to 4×4×4 wavevectors, with the long-ranged forces of the Born charges. A mode's diffusivity sums its couplings to the others by the heat flux, and we gave that sum's delta function a Gaussian's standard deviation of 1 meV, which is four spacings of the lower half of the modes. The modes have Bose–Einstein statistics, and the structure is frozen at every temperature. Anharmonicity, the long free paths of sound waves, any electrons' heat and a film's interfaces are left out.", "known_error": "It usually reads low, and it failed its check on films. For about 55 bulk oxide glasses at room temperature, it gave a median 0.8 of the measured value, and 0.65 to 1.1 for eight in ten. About a quarter of those were measured as diffusivities, which we multiplied by our own heat capacities. For 19 oxide and nitride films the median was 0.8 too, but that range was 0.5 to 1.6, and it predicted the changes between one laboratory's films no better than assuming none. In–Zn and In–Ga–Zn oxides read 0.45 to 0.75, and no oxide of Hf or Zr could be checked. Other temperatures are nearly unchecked, and the cold values can be much lower still, as Si₃N₄'s was at 100 K.", "at_300_k_w_per_m_k": 0.497, "along_x_y_and_z_at_300_k_w_per_m_k": [0.467, 0.496, 0.529], "by_temperature_w_per_m_k": {"100 K": 0.282, "150 K": 0.365, "200 K": 0.424, "250 K": 0.467, "300 K": 0.497, "400 K": 0.537, "500 K": 0.559, "600 K": 0.573}}, "dielectric_response": {"method": "Perturbation theory in r²SCAN+rVV10 by our DFT code, on a shifted 2×2×2 mesh, with the ions' part from the harmonic modes at Γ. One soft mode can dominate that part in a cell.", "known_error": "These weren't themselves checked against measurements. In 356 oxide cells both constants were a median 2% above those of a method in VASP, whose static constant erred by about 25% against measured oxides. That one was 1.6 to 1.8 times too high for five of nine films with much La or Zr, and only 0.4 to 0.6 of the four highest measured constants, those of Nb₂O₅, SrTa₂O₆, LaLuO₃ and a bismuth borate.", "electronic_dielectric_constant": 3.16, "static_dielectric_constant": 11.8, "mean_born_charges_e": {"Al": 2.58, "Ba": 2.65, "Hf": 4.19, "O": -2.11}}, "run_times": ["r²SCAN+rVV10 relaxation, perturbation theory with a field and Allen–Feldman sums in our DFT code (97 atoms): 665 s on 16 vCPUs (AMD EPYC)."]}